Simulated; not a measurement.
{"formula": "CaCo4Ga8", "space_group": "I4/mmm", "property": "altermagnetism and spin splitting", "method": {"name": "r²SCAN", "program": "dft", "known_error": "Its classing of a given order agreed with a second analysis for all 137 antiferromagnets in our tests, so it is as sure as the calculated order and structure."}, "notes": ["The remaining notes are on the crystal's structure and ground state.", "r²SCAN puts the magnetic metals Cr, Fe and Co too low in energy beside many of their compounds, so one that has been made can seem unstable, most of all where that element is among its competing phases.", "r²SCAN can give a metal moments that are too large, or that the real one lacks, and can choose the wrong order."], "caution": "The crystal's structure or ground state is in some doubt; see the notes after the results.", "structure": {"cell": {"a": 8.492, "c": 5.171}, "sites": [["Ca", "2a", 0, 0, 0], ["Co", "8f", 0.25, 0.25, 0.25], ["Ga", "8i", 0.3391, 0, 0], ["Ga", "8j", 0.2668, 0.5, 0]], "relaxed_in": "r²SCAN", "starting_structure": "a calculated one from the Alexandria database"}, "values": {"is_altermagnet": false, "largest_spin_moment_within_a_sphere_μB": 1.15, "best_other_order_less_best_altermagnet_meV_per_magnetic_atom": -9.7}, "ground_state": {"method": "r²SCAN", "program": "dft", "energy_above_hull_meV_per_atom": 49, "magnetic_order": "antiferromagnetic"}, "notes_on_the_results": {"notes": ["In the calculated order, spins are opposed in all of the Co–Co pairs at 2.59 Å. The real crystal's pattern can be another.", "It isn't an altermagnet, since a translation takes one spin's atoms to the other's, which makes the two spins' bands the same at every k-point. Of the orders that were searched, the best altermagnet lies 9.7 meV per Co higher. That compares the best order of each sort on the structure and k-points of the search's rougher runs, and so leaves out what each gains by relaxing.", "The remaining notes are on the crystal's structure and ground state.", "Against the structure on which the magnetic orders were first compared, the lowest one's relaxation strains the crystal by up to 3.0% and shifts atoms by up to 0.06 Å."]}}